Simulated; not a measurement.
{"formula": "Co2CrIn", "space_group": "Fm-3m", "property": "orbital make-up of the electronic states", "method": {"name": "r²SCAN, with Löwdin's projections of the states", "program": "our DFT code", "known_error": "In our tests on 61 crystals, our DFT code and VASP agreed within 0.05 eV on a centre and 1 point on a share nine times in ten, but another choice of orbitals often changes a share by 10 to 60% of itself, and typically moves a centre by 0.1 eV, or by 0.3 for an early metal's d and 0.7 for a metal's p."}, "notes": ["Our DFT code projects the states on free atoms' orbitals, made orthogonal by Löwdin's method, and our own script averages over energy, so counts and shares are approximate.", "A shell's centre is the mean energy of the middle 80% of its filled states, over all its element's atoms, and its marks are the means around their 10% and 90% points. Its count includes its share of the bonds, so a formally empty shell has one too.", "Energies are from the Fermi level, and states are counted down to −12 eV, or −17 for Cr 3d, In 5s and In 5p. A shell may have gaps between its marks, so its centre is a mean and needn't be a level. Weight in a distant band can pull a mark far out, and the centre too.", "Densities of states are of both spins, and are converged to about 5%, except beside narrow peaks and in dips. Those at the Fermi level are averaged over about 0.1 eV, so beside a steep edge they take in its tail.", "The rest of the states lies in shells that aren't named, such as most elements' outer s, or in no orbital, as between the atoms. Most metals' empty p shells aren't projected on, so their neighbours' counts and shares take in part of that weight.", "These states are calculated without spin–orbit coupling, which would split In 5p.", "The remaining notes are on the crystal's structure and ground state.", "r²SCAN puts the magnetic metals Cr, Fe and Co too low in energy beside many of their compounds, so one that has been made can seem unstable, most of all where that element is among its competing phases.", "r²SCAN can give a metal moments that are too large, or that the real one lacks, and can choose the wrong order."], "caution": "The crystal's structure or ground state is in some doubt; see the notes after the results.", "values": {"filled_shells": {"Co 3d": {"electrons_per_atom": 7.9, "centre_eV": -1.83, "lower_mark_eV": -3.4, "upper_mark_eV": -0.5}, "Cr 3d": {"electrons_per_atom": 5.1, "centre_eV": -1.66, "lower_mark_eV": -3.9, "upper_mark_eV": -0.3}, "In 5s": {"electrons_per_atom": 1.2, "centre_eV": -6.66, "lower_mark_eV": -8.5, "upper_mark_eV": -2.8}, "In 5p": {"electrons_per_atom": 2.7, "centre_eV": -3.3, "lower_mark_eV": -5.9, "upper_mark_eV": -0.9}}, "states_at_the_fermi_level_per_eV_per_atom": 0.82, "mean_states_per_eV_per_atom_in_ranges_from_the_fermi_level": {"−1.5 to 0 eV": 1.58, "−0.3 to 0 eV": 1.25, "0 to 0.3 eV": 0.37, "0 to 1.5 eV": 0.56}, "shares_at_the_fermi_level_percent": {"Co 3d": 43, "Cr 3d": 40, "In 5p": 8, "In 5s": 2, "the rest": 6}, "states_at_the_fermi_level_per_eV_per_atom_of_its_element": {"Co 3d": 0.71, "Cr 3d": 1.33, "In 5s": 0.07, "In 5p": 0.28}}, "structure": {"cell": {"a": 6.023}, "sites": [["Co", "8c", 0.25, 0.25, 0.25], ["Cr", "4a", 0, 0, 0], ["In", "4b", 0.5, 0.5, 0.5]], "relaxed_in": "r²SCAN", "starting_structure": "a calculated one from the Materials Project"}, "ground_state": {"method": "r²SCAN", "program": "our DFT code", "energy_above_hull_meV_per_atom": 209, "magnetic_order": "antiferromagnetic"}, "notes_on_the_results": {"notes": ["Within 1.5 eV of the Fermi level the density of states, per eV and atom and averaged over about 0.1 eV, is highest (2.32) at −1.00 eV. It stays above half of that from −1.28 to −0.08 eV. Within 1.5 eV of the Fermi level it is lowest (0.25) at +0.25 eV.", "The remaining notes are on the crystal's structure and ground state.", "In its magnetic order, a distortion strains the crystal by up to 1.0% and shifts atoms by up to 0.04 Å, which is averaged out in the structure that is given."]}, "run_times": {"this_property": ["Our DFT code, r²SCAN single point with density of states (8 atoms, 10×10×10 k-mesh, 18×18×18 k-mesh for the density of states, spin-polarised): 34 s on 16 vCPUs (AMD EPYC)."]}}